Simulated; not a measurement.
{"formula": "MgTi2(PO4)3", "space_group": "R-3c", "property": "surface energy and band edges", "of": {"face": "(1 0 -1 4)", "termination": "O, with TiO at 0.38 Å beneath it as cut"}, "method": {"name": "r²SCAN on a slab, with HSE06 for the band edges that are marked so", "program": "dft", "known_error": "Magnets with a gap are untested, and on ten faces of other crystals ionisation energies were on average 0.8 eV too low in r²SCAN and 0.4 eV off in HSE06, and up to 1.7 and 1.1 too low."}, "notes": ["The slab was started in the crystal's magnetic order, and no other was tried at the face.", "The moments are sizes, for each element's outermost atoms, however deep those lie. Each is within a sphere whose radius is about 0.4 of its atom's shortest bond, so a change in that bond at the face changes the value by that alone.", "The cut isn't flat, but goes round some atoms.", "The cut breaks 7.7 Ti–O (2.07 Å) and 3.9 Mg–O (2.15 Å) bonds per nm², for the two new faces together.", "The slab's atoms weren't shaken in DFT, so any distortion that orders the orbitals at the face may have been missed. In our tests with a U on six faces whose ions have a choice of orbitals, shaking lowered two surface energies, by 12 and 23%.", "The slab is bare and stoichiometric. A learned potential (PET-OMat) chose its cut and starting positions, from which r²SCAN relaxed it, with its middle held. A reconstruction may have been missed.", "The remaining notes are on the crystal's structure and ground state.", "r²SCAN can choose the wrong magnetic order, or give one to a crystal that really has none."], "caution": "Some of these results are doubtful; see the notes after them.", "structure": {"cell": {"a": 8.594, "c": 20.466}, "sites": [["Mg", "6b", 0, 0, 0], ["Ti", "12c", 0, 0, 0.1441], ["P", "18e", 0.2962, 0, 0.25], ["O", "36f", 0.0085, 0.198, 0.3109], ["O", "36f", 0.0169, 0.183, 0.9252]], "relaxed_in": "r²SCAN", "starting_structure": "a calculated one from the Materials Project", "slab": {"atoms": 180, "thickness_A": 21.1, "surface_cell": {"a": 8.59, "b": 12.04, "gamma": 90.0}}}, "values": {"surface_energy_J_per_m2": 0.63, "ionisation_energy_eV": 4.59, "electron_affinity_eV": 4.35, "ionisation_energy_hse06_eV": 5.12, "electron_affinity_hse06_eV": 4.65, "gap_at_face_eV": 0.24, "tensile_surface_stress_averaged_over_directions_N_per_m": 0.8, "outer_atoms_move_out_from_slab_middle_A": {"O": -0.17}, "moment_within_spheres_of_topmost_atoms_μB": {"Ti": 0.63}, "their_moment_within_spheres_in_the_crystal_μB": {"Ti": 0.36}}, "ground_state": {"method": "r²SCAN", "program": "dft", "energy_above_hull_meV_per_atom": 9, "magnetic_order": "ferromagnetic", "kind_of_order_is_decided_in_this_method": false}, "notes_on_the_results": {"notes": ["In r²SCAN+U (U = 1.4 eV on Ti) the crystal has a gap of 0.25 eV. Here it's relaxed and cut without the U, which our slabs keep only for closed shells, or for magnets with a clear gap. The slab's d or f electrons may still have settled in other orbitals than the crystal's, which isn't checked directly.", "The remaining notes are on the crystal's structure and ground state.", "The magnetic order is undecided, since the lowest states are too close to rank with confidence.", "The gap depends on the order: in r²SCAN and on the same k-points, another state, with opposed spins and no net moment, has a gap that is 0.05 eV wider.", "Without a U, the gap in r²SCAN of a compound with moments on an open d shell can be several times too narrow."]}, "run_times": {"this_property": ["The learned potential PET-OMat, first guess at the structure, which DFT may not use (36 atoms): 11 s on 4 vCPUs (AMD EPYC).", "The learned potential PET-OMat, screening and relaxations of candidate slabs, 5 runs: from 10 s (at most 96 atoms) to 16 min (at most 200 atoms, 11 faces) on 16 vCPUs, summing to 27 min.", "r²SCAN relaxation in a fixed cell, 10 runs (spin-polarised, cell with vacuum): from 1.8 min (108 atoms, 6 k-points, 7 steps) to 29 min (144 atoms, 9 k-points, 5 steps) on 16 vCPUs, summing to 91 min.", "r²SCAN relaxation in a fixed cell (216 atoms, 9 k-points, spin-polarised, cell with vacuum, 8 steps): 22 min on 32 vCPUs (Intel Xeon).", "r²SCAN single point, 17 runs: from 11 s (72 atoms, 4 k-points, cell with vacuum) to 22 min (216 atoms, 20 k-points, spin-polarised, cell with vacuum) on 16 vCPUs, summing to 99 min.", "r²SCAN single point, 2 runs (216 atoms, 20 k-points, spin-polarised, cell with vacuum): 24 to 41 min each on 32 vCPUs (Intel Xeon).", "r²SCAN single point with band energies, 4 runs (spin-polarised): from 10 s (36 atoms, 50 k-points, bands at 1 k-point) to 31 min (216 atoms, 20 k-points, bands at 14 k-points, cell with vacuum) on 16 vCPUs, summing to 48 min.", "r²SCAN single point with band energies (36 atoms, 16 k-points, bands at 1 k-point, spin-polarised): 23 s on 4 vCPUs (Intel Xeon).", "r²SCAN single point with band energies (216 atoms, 20 k-points, bands at 14 k-points, spin-polarised, cell with vacuum): 46 min on 32 vCPUs (Intel Xeon).", "HSE06 single point with band energies, 3 runs (36 atoms, 16 k-points, spin-polarised): from 65 s to 1.8 min (both of those: bands at 3 k-points) on 16 vCPUs, summing to 4.2 min.", "PBEsol+U single point, 2 runs (36 atoms, 9 k-points, spin-polarised): 21 to 30 s each on 4 vCPUs (Intel Xeon).", "PBEsol+U search for the lowest filling of the orbitals (36 atoms, 9 k-points, spin-polarised, light settings): 4.3 min on 4 vCPUs (Intel Xeon).", "HSE06 single point, 2 runs (4 k-points, cell with vacuum): 2.8 min (72 atoms) and 17 min (108 atoms, spin-polarised) on 16 vCPUs (Intel Xeon).", "HSE06 single point, 2 runs (144 atoms, 4 k-points, spin-polarised, cell with vacuum): 21 to 26 min each on 32 vCPUs (Intel Xeon).", "Together these used 174 vCPU-hours.", "These runs were for 4 cuts of its faces together."]}}